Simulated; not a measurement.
{"formula": "MnB", "space_group": "I4_1/amd", "property": "orbital make-up of the electronic states", "method": {"name": "r²SCAN, with Löwdin's projections of the states", "program": "our DFT code", "known_error": "In our tests on 61 crystals, our DFT code and VASP agreed within 0.05 eV on a centre and 1 point on a share nine times in ten, but another choice of orbitals often changes a share by 10 to 60% of itself, and typically moves a centre by 0.1 eV, or by 0.3 for an early metal's d and 0.7 for a metal's p."}, "notes": ["Our DFT code projects the states on free atoms' orbitals, made orthogonal by Löwdin's method, and our own script averages over energy, so counts and shares are approximate.", "A shell's centre is the mean energy of the middle 80% of its filled states, over all its element's atoms, and its marks are the means around their 10% and 90% points. Its count includes its share of the bonds, so a formally empty shell has one too.", "Energies are from the Fermi level, and states are counted down to −12 eV, or −17 for B 2p. A shell may have gaps between its marks, so its centre is a mean and needn't be a level. Weight in a distant band can pull a mark far out, and the centre too.", "Densities of states are of both spins, and are converged to about 5%, except beside narrow peaks and in dips. Those at the Fermi level are averaged over about 0.1 eV, so beside a steep edge they take in its tail.", "The rest of the states lies in shells that aren't named, such as most elements' outer s, or in no orbital, as between the atoms. Most metals' empty p shells aren't projected on, so their neighbours' counts and shares take in part of that weight.", "The remaining notes are on the crystal's structure and ground state.", "r²SCAN can give a metal moments that are too large, or that the real one lacks, and can choose the wrong order."], "values": {"filled_shells": {"Mn 3d": {"electrons_per_atom": 5.8, "centre_eV": -2.52, "lower_mark_eV": -5.5, "upper_mark_eV": -0.7}, "B 2p": {"electrons_per_atom": 2.7, "centre_eV": -5.09, "lower_mark_eV": -9.6, "upper_mark_eV": -2.2}}, "states_at_the_fermi_level_per_eV_per_atom": 0.29, "mean_states_per_eV_per_atom_in_ranges_from_the_fermi_level": {"−1.5 to 0 eV": 0.73, "−0.3 to 0 eV": 0.34, "0 to 0.3 eV": 0.27, "0 to 1.5 eV": 0.39}, "shares_at_the_fermi_level_percent": {"Mn 3d": 83, "B 2p": 13, "the rest": 4}, "states_at_the_fermi_level_per_eV_per_atom_of_its_element": {"Mn 3d": 0.47, "B 2p": 0.076}}, "structure": {"origin_choice": 2, "cell": {"a": 2.962, "c": 15.304}, "sites": [["Mn", "8e", 0, 0.25, 0.0723], ["B", "8e", 0, 0.25, 0.2159]], "relaxed_in": "r²SCAN", "starting_structure": "a guess, made by putting other elements into another crystal's structure, and relaxing or resizing it with learned potentials"}, "ground_state": {"method": "r²SCAN", "program": "our DFT code", "energy_above_hull_meV_per_atom": 12, "magnetic_order": "ferromagnetic"}, "notes_on_the_results": {"notes": ["Within 1.5 eV of the Fermi level the density of states, per eV and atom and averaged over about 0.1 eV, is highest (1.23) at −1.25 eV. It stays above half of that from −2.03 to −0.48 eV, which reaches beyond those 1.5 eV. Within 1.5 eV of the Fermi level it is lowest (0.26) at +0.20 eV.", "The remaining notes are on the crystal's structure and ground state.", "The crystal lies 12 meV per atom above another structure of this formula, a measured one (COD 4003013) in space group Pnma."]}, "run_times": {"this_property": ["Our DFT code, r²SCAN single point with density of states (8 atoms, 12×12×12 k-mesh, 23×23×23 k-mesh for the density of states, spin-polarised): 49 s on 16 vCPUs (AMD EPYC)."]}}